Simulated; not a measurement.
{"material": "amorphous B₇₀Na₃₀ oxide", "nominal_atomic_percent": {"B": 31.82, "Na": 13.64, "O": 54.55}, "how_its_cells_were_made": "The learned potential PET-MAD-S 1.6 cooled 6 melts of about 100 atoms (starting temperature 2400 to 2700 K) at 66 to 75 K/ps, with its pressure corrected to DFT's, to 45% of their starting temperature, and then to 300 K in a few ps. VASP, in r²SCAN+rVV10 without spin, then relaxed each glass's atoms and volume at 0 K. Springs kept the hot anions from pairing. So fast a quench leaves more disorder than a real glass has, and the composition may really crystallise or unmix.", "cell": "Number 1 of 6. One cell's values scatter about the glass's.", "atoms_in_the_cell": {"B": 32, "Na": 14, "O": 55}, "structure": {"method": "A learned potential's quench, last relaxed in r²SCAN+rVV10 by our DFT code.", "cubic_cell_side_angstrom": 10.518, "positions_angstrom": {"B": [[10.32, 4.52, 4.39], [8.24, 9.86, 10.45], [2.17, 0.22, 2.49], [8.04, 8.51, 2.11], [5.94, 6.97, 10.35], [2.63, 9.7, 6.97], [10.28, 9.37, 9.18], [10.16, 0.88, 10.39], [3.58, 6.98, 0.23], [10.08, 2.89, 1.13], [5.14, 6.4, 2.04], [8.81, 1.17, 5.51], [3.4, 2.36, 3.06], [6.84, 9.72, 8.32], [1.76, 5.28, 6.05], [9.09, 4.93, 7.2], [8.48, 9.64, 6.52], [10.2, 7.41, 1.2], [0.4, 8.87, 6.75], [5.62, 2.76, 7.61], [9.55, 2.45, 3.52], [9.94, 2.67, 7.06], [6.1, 9.2, 3.46], [4.12, 3.02, 0.95], [5.52, 7.07, 4.35], [1.9, 8.59, 1.11], [2.55, 4.71, 10.49], [5.31, 1.9, 9.8], [0.53, 5.09, 0.39], [4.72, 0.46, 7.9], [0.72, 4.35, 8.25], [2.31, 7.47, 6.23]], "Na": [[5.51, 7.6, 7.49], [0.31, 8.79, 3.93], [6.82, 4.71, 5.39], [2.85, 5.17, 3.19], [4.96, 0.95, 4.94], [8.32, 7.08, 5.14], [8.93, 7.07, 8.73], [2.13, 1.64, 9.2], [3.89, 5.11, 7.86], [6.98, 4.76, 8.67], [8.24, 5.4, 1.99], [1.53, 1.45, 5.25], [7.32, 1.14, 1.98], [4.75, 9.92, 0.81]], "O": [[9.0, 3.6, 6.71], [10.37, 6.4, 0.33], [1.24, 0.15, 3.41], [3.28, 3.42, 10.46], [0.36, 0.07, 9.53], [9.65, 9.13, 6.0], [5.2, 1.58, 7.09], [0.14, 8.59, 8.14], [8.16, 5.81, 6.94], [8.65, 1.71, 4.26], [5.44, 6.05, 3.35], [5.88, 10.46, 3.13], [4.76, 7.69, 10.21], [6.8, 6.8, 9.37], [9.85, 1.47, 6.37], [6.18, 6.38, 1.13], [6.01, 6.8, 5.53], [2.8, 6.23, 5.89], [9.22, 5.16, 4.07], [0.98, 7.7, 6.07], [9.98, 4.19, 0.87], [10.1, 5.19, 8.09], [2.41, 7.82, 0.15], [5.23, 2.22, 0.63], [0.04, 3.16, 4.09], [3.33, 2.45, 4.36], [3.42, 5.73, 10.02], [0.4, 2.9, 7.97], [5.63, 9.86, 7.73], [7.92, 0.22, 5.89], [6.05, 2.71, 9.0], [3.99, 3.4, 2.26], [7.09, 10.11, 9.58], [3.87, 6.69, 1.69], [8.87, 0.66, 0.18], [2.54, 9.7, 1.57], [0.95, 5.09, 4.98], [1.77, 4.69, 7.27], [9.24, 8.94, 9.95], [1.22, 4.57, 9.62], [3.0, 1.31, 2.23], [5.12, 8.35, 3.94], [1.34, 9.98, 6.61], [9.01, 7.54, 1.92], [7.67, 9.42, 1.19], [4.58, 0.87, 9.33], [1.74, 5.0, 1.15], [0.28, 2.0, 0.35], [5.61, 3.94, 7.04], [3.16, 8.41, 6.78], [3.37, 0.2, 7.44], [7.85, 9.07, 7.57], [0.63, 8.31, 1.64], [9.31, 2.39, 2.19], [7.39, 8.51, 3.32]]}}, "density": {"method": "The volume that VASP's r²SCAN+rVV10 gave after the learned potential's quench.", "known_error": "It was 4% from the measured density (root mean square) in 45 oxide glasses and dense films.", "g_per_cm3": 2.21}, "thermal_conductivity": {"method": "Calculated by the harmonic theory of Allen and Feldman, in r²SCAN+rVV10 without spin, by our plane-wave PAW DFT code. That relaxed the cell's atoms again at its volume, to 0.003 eV/Å, and found its force constants by perturbation theory, at 500 eV and Γ. They were interpolated to 4×4×4 wavevectors, with the long-ranged forces of the Born charges. A mode's diffusivity sums its couplings to the others by the heat flux, and we gave that sum's delta function a Gaussian's standard deviation of 1.7 meV, which is four spacings of the lower half of the modes. The modes have Bose–Einstein statistics, and the structure is frozen at every temperature. Anharmonicity, the long free paths of sound waves, any electrons' heat and a film's interfaces are left out.", "known_error": "It usually reads low, and it failed its check on films. For about 55 bulk oxide glasses at room temperature, it gave a median 0.8 of the measured value, and 0.65 to 1.1 for eight in ten. About a quarter of those were measured as diffusivities, which we multiplied by our own heat capacities. For 19 oxide and nitride films the median was 0.8 too, but that range was 0.5 to 1.6, and it predicted the changes between one laboratory's films no better than assuming none. In–Zn and In–Ga–Zn oxides read 0.45 to 0.75, and no oxide of Hf or Zr could be checked. Other temperatures are nearly unchecked, and the cold values can be much lower still, as Si₃N₄'s was at 100 K.", "at_300_k_w_per_m_k": 0.643, "along_x_y_and_z_at_300_k_w_per_m_k": [0.639, 0.717, 0.574], "by_temperature_w_per_m_k": {"100 K": 0.357, "150 K": 0.456, "200 K": 0.53, "250 K": 0.592, "300 K": 0.643, "400 K": 0.725, "500 K": 0.784, "600 K": 0.826}}, "dielectric_response": {"method": "Perturbation theory in r²SCAN+rVV10 by our DFT code, on a shifted 2×2×2 mesh, with the ions' part from the harmonic modes at Γ. One soft mode can dominate that part in a cell.", "known_error": "These weren't themselves checked against measurements. In 356 oxide cells both constants were a median 2% above those of a method in VASP, whose static constant erred by about 25% against measured oxides. That one was 1.6 to 1.8 times too high for five of nine films with much La or Zr, and only 0.4 to 0.6 of the four highest measured constants, those of Nb₂O₅, SrTa₂O₆, LaLuO₃ and a bismuth borate.", "electronic_dielectric_constant": 2.26, "static_dielectric_constant": 5.54, "mean_born_charges_e": {"B": 2.13, "Na": 1.09, "O": -1.51}}, "run_times": ["r²SCAN+rVV10 relaxation, perturbation theory with a field and Allen–Feldman sums in our DFT code (101 atoms): 346 s on 16 vCPUs (AMD EPYC)."]}